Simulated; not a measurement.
{"formula": "Ti3Sn5S12", "space_group": "Pm", "property": "effective masses", "method": {"name": "r²SCAN+rVV10 without spin–orbit coupling or phonons, as the bare bands' conductivity masses, averaged over each edge's carriers at 300 K", "program": "The DFT code and BoltzTraP2 26.3.1"}, "notes": ["The layers lie in the bc plane.", "A carrier's mass is the harmonic mean over directions.", "The distance to the next band is the least at one k-point, among the states within 0.1 eV of the edge.", "Coordinates of k are in the reciprocal axes of the conventional cell."], "caution": "Some of these results are doubtful; see the notes after them.", "structure": {"cell": {"a": 9.017, "b": 3.608, "c": 13.567, "beta": 90.47}, "sites": [["Ti", "1a", 0, 0, 0], ["Ti", "1a", 0.4836, 0, 0.6046], ["Ti", "1b", 0.1678, 0.5, 0.5123], ["Sn", "1a", 0.3626, 0, 0.2363], ["Sn", "1a", 0.8692, 0, 0.395], ["Sn", "1b", 0.2933, 0.5, 0.8833], ["Sn", "1b", 0.6754, 0.5, 0.1097], ["Sn", "1b", 0.7803, 0.5, 0.732], ["S", "1a", 0.0085, 0, 0.5702], ["S", "1a", 0.096, 0, 0.8392], ["S", "1a", 0.3367, 0, 0.4549], ["S", "1a", 0.4968, 0, 0.0524], ["S", "1a", 0.5858, 0, 0.7711], ["S", "1a", 0.8602, 0, 0.1613], ["S", "1b", 0.0624, 0.5, 0.3498], ["S", "1b", 0.1551, 0.5, 0.0605], ["S", "1b", 0.3165, 0.5, 0.6627], ["S", "1b", 0.5595, 0.5, 0.2803], ["S", "1b", 0.6454, 0.5, 0.551], ["S", "1b", 0.8229, 0.5, 0.948]], "relaxed_in": "r²SCAN+rVV10", "starting_structure": "a calculated one from the Materials Project"}, "values": {"electron_mass_mₑ": 1.3, "electron_masses_by_direction_mₑ": {"along b": 0.47, "at 10° from a": 6.9, "at 10° from the normal to the ab plane": 14}, "electron_mass_within_layers_mₑ": 0.91, "electron_density_of_states_mass_mₑ": 2.3, "effective_density_of_conduction_states_at_300_K_per_cm3": 9e+19, "conduction_bottom_at": "zone-boundary point k = (0.5, 0, 0)", "distance_to_the_next_conduction_band_eV": 0.01, "hole_mass_mₑ": 0.77, "hole_masses_by_direction_mₑ": {"normal to the bc plane": 0.51, "along b": 0.77, "along c": 1.6}, "hole_mass_within_layers_mₑ": 1.1, "hole_density_of_states_mass_mₑ": 1.2, "effective_density_of_valence_states_at_300_K_per_cm3": 3.3e+19, "valence_top_at": "near k = (0.22, 0, −0.04)", "distance_to_the_next_valence_band_eV": 0.25}, "ground_state": {"method": "r²SCAN+rVV10", "program": "dft", "energy_above_hull_meV_per_atom": 7, "magnetic_order": "none"}, "notes_on_the_results": {"notes": ["The gap of these bands, 0.47 eV, is well under HSE06's with spin–orbit coupling, 0.93, so their edges may be other states than the real ones, or have other shapes.", "The remaining notes are on the crystal's structure and ground state.", "In r²SCAN+rVV10, a gap as narrow as this crystal's is often half the real one, or less."], "on_the_method": {"known_error": "These bands' gap is far from HSE06's, which our tests don't cover, and a light band's mass can then be off by a factor of two or more."}}, "run_times": {"this_property": ["r²SCAN+rVV10 single point with band energies, 6 runs (20 atoms, 56 k-points): from 17 s (bands at 1 k-point) to 74 s (bands at 320 k-points) on 16 vCPUs (AMD EPYC), summing to 4.5 min.", "BoltzTraP2, band interpolation and Boltzmann transport (20 atoms, 6 bands, 520 irreducible k-points): 4 s on 4 vCPUs (Intel Xeon).", "Together these used 73 vCPU-minutes."]}}